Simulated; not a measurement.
{"formula": "Cs2RbNiCl6", "space_group": "Fm-3m", "property": "relaxed structure and formation energy", "method": {"name": "r²SCAN+U+rVV10 (U = 2.4 eV on Ni)", "program": "dft", "known_error": "On oxides and halides with a U in our tests, it missed measured formation enthalpies by 0.03 eV per atom and volumes by 2% on average. Its competing phases and elements may have used any of our builds. Put on one zero, their energies agreed within 0.13 meV per atom in nine of ten, but about one magnetic run in fifty ended in another state."}, "notes": ["A learned potential took the relaxation's first steps, and DFT finished it. No distortion of lower symmetry was looked for, except any that an order of spins or orbitals brings, so the crystal may be unstable against one.", "The hull is built from a list of measured and predicted phases of these elements, in the same method. Most of those were relaxed by a learned potential and then loosely by DFT, which in a few left the potential's cell as it was.", "The energies of the metals with a U, and of O₂, F₂ and Cl₂, each have a shift that is fitted to measured formation enthalpies.", "The states at the Fermi level are averaged over about 0.1 eV.", "The formation energy is relative to bcc Cs, bcc Rb, Ni's fitted energy and Cl₂'s fitted energy.", "Our list of phases has no other structure of this formula, so none was compared.", "r²SCAN+U+rVV10 can choose the wrong magnetic order, or give one to a crystal that really has none."], "caution": "Some of these results are doubtful; see the notes after them.", "structure": {"cell": {"a": 10.675}, "sites": [["Cs", "8c", 0.25, 0.25, 0.25], ["Rb", "4a", 0, 0, 0], ["Ni", "4b", 0.5, 0.5, 0.5], ["Cl", "24e", 0.2824, 0, 0]], "relaxed_in": "r²SCAN+U+rVV10 (U = 2.4 eV on Ni)", "before_relaxation": {"source": "a calculated one from the Alexandria database", "space_group": "Fm-3m", "cell": {"a": 10.896}, "sites": [["Cs", "8c", 0.25, 0.25, 0.25], ["Rb", "4a", 0, 0, 0], ["Ni", "4b", 0.5, 0.5, 0.5], ["Cl", "24e", 0.2868, 0, 0]]}}, "values": {"formation_energy_eV_per_atom": -1.634, "energy_above_hull_meV_per_atom": 95, "band_gap_eV": 0.0, "states_at_fermi_level_per_eV_per_atom": 0.57, "unenhanced_sommerfeld_coefficient_mJ_per_K2_per_mol_of_atoms": 1.34, "density_g_per_cm3": 3.4, "volume_Å3_per_atom": 30.42, "magnetic_order": "ferromagnetic", "kind_of_order_is_decided_in_this_method": false, "net_moment_μB_per_formula_unit": 1.0, "dimensions_of_bonding": 3, "is_polar": false, "nearest_neighbours_Å": {"Ni–Cl": 2.32, "Rb–Cl": 3.01, "Cs–Cl": 3.79}, "neighbours": {"Cs": "12 Cl at 3.79 Å [CsCl₁₂ cuboctahedron]", "Rb": "6 Cl at 3.01 Å [RbCl₆ octahedron]", "Ni": "6 Cl at 2.32 Å [NiCl₆ octahedron]", "Cl": "1 Ni at 2.32 Å, 1 Rb at 3.01 Å and 4 Cs at 3.79 Å"}, "lowest_mixture_of_other_formulas": [{"formula": "CsNiCl3", "space_group": "P6_3/mmc", "share_of_atoms": 0.5, "formation_energy_eV_per_atom": -1.611, "structure_is_from": "the Materials Project"}, {"formula": "CsCl3", "space_group": "Pnma", "share_of_atoms": 0.2, "formation_energy_eV_per_atom": -1.248, "structure_is_by_analogy": true}, {"formula": "RbCl", "space_group": "Pm-3m", "share_of_atoms": 0.2, "formation_energy_eV_per_atom": -2.226, "structure_is_from": "the Materials Project"}, {"formula": "CsCl", "space_group": "Pm-3m", "share_of_atoms": 0.1, "formation_energy_eV_per_atom": -2.285, "structure_is_from": "the Materials Project"}], "energy_above_that_mixture_meV_per_atom": 95}, "notes_on_the_results": {"notes": ["The RbCl in the mixture lies 5 meV per atom below its usual form, which is in space group Fm-3m (COD 9009736).", "The magnetic order is undecided, since the lowest states are too close to rank with confidence.", "Occupations of the d shells' natural orbitals, out of 1 for each spin, with U = 2.4 eV on Ni: Ni, majority 1.00 × 3, 0.90 × 2 and minority 1.00 × 3, 0.26 × 2.", "The electrons with a U may settle in several states, and this is the lowest that a search found in this cell.", "The crystal comes out as a metal with its U, which suits insulators: a U favours moments, and an order of charges or orbitals that would open a gap can be missed."]}, "run_times": {"relaxation_and_ground_state": ["The learned potential PET-OMat, first guess at the structure, which DFT may not use (10 atoms): 8 s on 4 vCPUs (Intel Xeon).", "r²SCAN+U+rVV10 single point, 14 runs (10 atoms): from 8 s (16 k-points, spin-polarised, light settings) to 22 s (4×4×4 k-mesh, spin-polarised, light settings) on 4 vCPUs (Intel Xeon), summing to 3.4 min.", "r²SCAN+U+rVV10 single point, 6 runs (spin-polarised): from 6 s (10 atoms, 7×7×7 k-mesh) to 32 s (20 atoms, 216 k-points) on 16 vCPUs (Intel Xeon), summing to 84 s.", "r²SCAN+U+rVV10 search for the lowest filling of the orbitals, 2 runs (10 atoms, 2×2×2 k-mesh, spin-polarised, light settings): 15 to 26 s each on 4 vCPUs (Intel Xeon).", "r²SCAN+U+rVV10 relaxation (10 atoms, 5×5×5 k-mesh, spin-polarised, 5 steps): 16 s on 16 vCPUs (Intel Xeon).", "r²SCAN+U+rVV10 single point with band energies, 3 runs (10 atoms, 432 k-points, spin-polarised): from 10 s (bands at 17 k-points) to 14 s (bands at 47 k-points) on 16 vCPUs (Intel Xeon), summing to 37 s.", "Together these used 53 vCPU-minutes."]}}